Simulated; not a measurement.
{"formula": "MnO", "space_group": "Fm-3m", "property": "the optical frequencies, with the atoms that move in each", "method": {"name": "lattice dynamics at Γ, starting from the crystal as relaxed in B3LYP", "program": "our DFT code", "run_in": "B3LYP", "as_run": ["Our DFT code calculated the vibrations at Γ by perturbation theory in B3LYP, for the relaxed crystal, in its magnetic order and averaged over that order's domains."], "in_general": "The harmonic frequencies at the zone centre of the primitive cell are calculated in the ground state's own method and magnetic order, for a metal or an insulator. They leave out the longitudinal shift, anharmonicity and the rest of the zone, so they can't show that a crystal is stable. Against 15 or more crystals' measurements, r²SCAN's and HSE06's highest frequency was typically 2 or 3% off, more if soft. Our DFT code gives the force constants, or VASP the forces on displaced atoms, from which our own scripts take them. The scripts impose the crystal's symmetry and the acoustic sum rule, and find the modes."}, "values": {"lowest_optical_vibration_at_Γ_in_cm⁻¹": 220, "highest_vibration_at_Γ_without_the_longitudinal_shift_in_cm⁻¹": 220}, "structure": {"cell": {"a": 4.467}, "sites": [["Mn", "4a", 0, 0, 0], ["O", "4b", 0.5, 0.5, 0.5]], "relaxed_in": "B3LYP", "starting_structure": "a measured one from the Crystallography Open Database"}, "notes_on_the_results": {"notes": ["Our DFT code calculated the vibrations at Γ by perturbation theory in B3LYP, for the relaxed crystal, in its magnetic order and averaged over that order's domains.", "Optical vibrations at Γ in cm⁻¹: 220 (×3). Its kinetic energy is 77% O and 23% Mn. In a polar crystal these are the transverse frequencies.", "Each element's frequency in cm⁻¹, if one of its atoms moved in every primitive cell, all in step, with the other atoms held, as a root mean square over sites and directions: Mn 104 and O 193. That leaves out the forces between an atom and its own copies, the nearest 3.2 Å away, so an atom that moved alone could be far faster. The root mean square of all the frequencies at Γ, with the three acoustic ones as zero, is 155 cm⁻¹."]}, "run_times": {"this_calculation": ["Our DFT code, B3LYP DFPT Γ-point phonons with their ground state (4 atoms, 432 k-points, spin-polarised): 17 min on 16 vCPUs (Intel Xeon)."]}}